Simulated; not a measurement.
{"formula": "Ba2CdZnO2Se2", "space_group": "P3m1", "property": "orbital make-up of the electronic states", "method": {"name": "r²SCAN, with Löwdin's projections of the states", "program": "our DFT code", "known_error": "In our tests on 61 crystals, our DFT code and VASP agreed within 0.05 eV on a centre and 1 point on a share nine times in ten, but another choice of orbitals often changes a share by 10 to 60% of itself, and typically moves a centre by 0.1 eV, or by 0.3 for an early metal's d and 0.7 for a metal's p."}, "notes": ["Our DFT code projects the states on free atoms' orbitals, made orthogonal by Löwdin's method, and our own script averages over energy, so counts and shares are approximate.", "A shell's centre is the mean energy of the middle 80% of its filled states, over all its element's atoms, and its marks are the means around their 10% and 90% points. Its count includes its share of the bonds, so a formally empty shell has one too.", "What a shell has below the lowest energy that is counted, as in the 2s bands of N, O and F, is left out, so its count can be short.", "In our tests against measurement (in arXiv:1505.05245 and arXiv:2007.11150), r²SCAN put the d states of Zn and Cd 1.6 to 3.2 eV too high.", "Energies are from the valence-band top, and states are counted down to −12 eV, or −17 for Ba 5p, Cd 4d and Zn 3d. A shell may have gaps between its marks, so its centre is a mean and needn't be a level. Weight in a distant band can pull a mark far out, and the centre too.", "The shares of the highest filled and the lowest empty state are means over any states that are degenerate with them. Those within 0.3 eV can differ, since a flatter band nearby can outweigh that state.", "The empty d shell of Ba is projected on for the shares, and not for the counts.", "The d shell of Ba is wide enough to take in part of the neighbours' states, so its weight in the filled states can be too high.", "These states are calculated without spin–orbit coupling, which would split Ba 5p and Se 4p.", "The remaining notes are on the crystal's structure and ground state.", "The gap of an oxide of Zn, Cd, In or tetravalent Sn in r²SCAN is often half the real one."], "caution": "Some of these results are doubtful; see the notes after them.", "values": {"filled_shells": {"Ba 5p": {"electrons_per_atom": 5.9, "centre_eV": -10.97, "lower_mark_eV": -11.4, "upper_mark_eV": -10.2}, "Cd 4d": {"electrons_per_atom": 10.0, "centre_eV": -7.35, "lower_mark_eV": -7.6, "upper_mark_eV": -7.0}, "Zn 3d": {"electrons_per_atom": 10.0, "centre_eV": -5.67, "lower_mark_eV": -5.8, "upper_mark_eV": -5.1}, "O 2p": {"electrons_per_atom": 5.4, "centre_eV": -1.29, "lower_mark_eV": -3.7, "upper_mark_eV": -0.5}, "Se 4p": {"electrons_per_atom": 5.3, "centre_eV": -1.63, "lower_mark_eV": -4.0, "upper_mark_eV": -0.4}}, "shares_within_0.3_eV_of_the_valence_band_top_percent": {"Se 4p": 77, "O 2p": 14, "Cd 4d": 4, "Ba 5d": 2, "Zn 3d": 1, "the rest": 3}, "shares_within_0.3_eV_of_the_conduction_band_bottom_percent": {"Se 4p": 8, "O 2p": 5, "Ba 5d": 2, "the rest": 84}, "shares_of_the_highest_filled_state_percent": {"Se 4p": 85, "O 2p": 8, "Cd 4d": 4, "Ba 5d": 1, "Zn 3d": 1, "the rest": 2}, "shares_of_the_lowest_empty_state_percent": {"O 2p": 4, "Se 4p": 4, "Ba 5d": 1, "the rest": 90}}, "structure": {"cell": {"a": 4.233, "c": 12.513}, "sites": [["Ba", "1a", 0, 0, 0], ["Ba", "1b", "1/3", "2/3", 0.4829], ["Cd", "1c", "2/3", "1/3", 0.7134], ["Zn", "1c", "2/3", "1/3", 0.212], ["O", "1c", "2/3", "1/3", 0.0616], ["O", "1c", "2/3", "1/3", 0.5436], ["Se", "1a", 0, 0, 0.28], ["Se", "1b", "1/3", "2/3", 0.7986]], "relaxed_in": "r²SCAN", "starting_structure": "a calculated one from the Open Quantum Materials Database"}, "ground_state": {"method": "r²SCAN", "program": "our DFT code", "energy_above_hull_meV_per_atom": 24, "magnetic_order": "none"}, "notes_on_the_results": {"notes": ["The highest energy at which Ba 5p holds most of the states is −10.52 eV, and the next band begins 2.85 eV above that.", "The rest of the states lies in shells that aren't named, such as most elements' outer s, or in no orbital, as between the atoms. At the conduction-band bottom it is so large that the named shells are a poor description. Most metals' empty p shells aren't projected on, so their neighbours' counts and shares take in part of that weight."]}, "run_times": {"this_property": ["Our DFT code, r²SCAN single point with density of states, 2 runs (8 atoms, 147 k-points, 1,125-point k-mesh for the density of states): 17 to 21 s each on 16 vCPUs (Intel Xeon).", "Of these, the runs added for the analysis of the shells (methods run: r²SCAN) used 5.6 vCPU-minutes.", "Of these, the runs added for the analysis of the band edges (methods run: r²SCAN) used 4.5 vCPU-minutes.", "A calculation may also rest on runs that weren't added for it."]}}